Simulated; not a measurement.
{"formula": "GaNbO4", "space_group": "I-4", "property": "lattice thermal conductivity", "of": {"temperature_K": 300}, "method": {"name": "the phonons' Boltzmann equation by relaxation times, with three-phonon and isotope scattering, and wave-like tunnelling between branches, on forces from r²SCAN+rVV10", "program": "The DFT code and phono3py 4.13, with our own scripts for the force constants", "known_error": "In our tests near 300 K, some in PBEsol, crystals that were too anharmonic for this method or had imaginary modes came out at 0.3 to 4 times the measured value."}, "notes": ["The crystal is taken as perfectly ordered, and any mixing of its elements on one kind of site, as in a solid solution, would usually lower the conductivity, and greatly if their masses differ widely.", "Wavevectors q are in the reciprocal axes of the conventional cell.", "The remaining notes are on the crystal's structure and ground state.", "In a wide-gap oxide of Ti, V, Nb, Ta, Mo or W, the gap in r²SCAN+rVV10 is typically 0 to 15% below the measured edge of absorption, by our tests."], "caution": "Some of these results are doubtful; see the notes after them.", "values": {"conductivity_W_per_m_K": null}, "structure": {"cell": {"a": 5.783, "c": 8.394}, "sites": [["Ga", "2a", 0, 0, 0], ["Nb", "2c", 0, 0.5, 0.25], ["O", "8g", 0.0657, 0.2484, 0.1245]], "relaxed_in": "r²SCAN+rVV10", "starting_structure": "a calculated one from the Alexandria database"}, "ground_state": {"method": "r²SCAN+rVV10", "program": "dft", "energy_above_hull_meV_per_atom": 209, "magnetic_order": "none"}, "notes_on_the_results": {"notes": ["The conductivity isn't settled, since the fitted force constants give imaginary phonons, among them one of 15i cm⁻¹ at the zone-boundary point q = (0, 0, 1) (in the Brillouin zone of I-4), moving the atoms mostly perpendicular to c, with 55% of its kinetic energy on O, 26% on Nb and 20% on Ga, so the crystal may be unstable at 0 K in this method, though the error from the fit or the k-points can be as large in a soft mode.", "With the imaginary modes simply left out, phono3py gives 1.8 W/(m K) at 300 K, as a mean over directions, with principal values from 1.6 to 1.9. That is by relaxation times and tunnelling, and without four-phonon scattering. It may be far off, and counts as no value. In our test in DFT, five real crystals with modes of up to 110i cm⁻¹ came out at 0.3 to 1.9 times their measured conductivities.", "Its harmonic spectrum, by frozen waves, leaves it unsettled whether any mode is imaginary. The lowest came out at 10i cm⁻¹ at the zone-boundary point q = (0, 0, 1).", "The remaining notes are on the crystal's structure and ground state.", "The crystal lies 209 meV per atom above another structure of this formula, one built by analogy with a form of InNbO₄, in space group P2/c.", "Another structure of this formula, one from the Materials Project in space group C2/m, lies 188 meV per atom below the crystal."]}, "run_times": {"this_property": ["Drawing of randomly displaced supercells: 2 s on 4 vCPUs (AMD EPYC).", "r²SCAN+rVV10 single point, 202 runs: from 7 s (18 atoms, 9 k-points) to 17 s (24 atoms, 12 k-points) on 4 vCPUs (AMD EPYC), summing to 42 min.", "r²SCAN+rVV10 single point, 46 runs (30 atoms): from 5 s (9 k-points) to 10 s (12 k-points) on 16 vCPUs (AMD EPYC), summing to 5.3 min.", "r²SCAN DFPT permittivity and Born charges with their ground state (6 atoms, 4×4×4 k-mesh, further k-points of its own for the field's response): 13 s on 4 vCPUs (AMD EPYC).", "phono3py, harmonic phonons, after a fit of force constants to given forces (6 atoms, 2,178 q-points): 33 s on 16 vCPUs (AMD EPYC).", "phono3py, phonon Boltzmann transport by relaxation times with three-phonon scattering, after a fit of force constants to given forces (6 atoms, 2,178 q-points): 4.2 min on 16 vCPUs (AMD EPYC).", "Together these used 5.5 vCPU-hours."]}}